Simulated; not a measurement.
{"formula": "Mo2O2(PO4)(P2O7)", "space_group": "P2_1/c", "property": "magnetic ground state among collinear orders", "method": {"name": "r²SCAN+U (U = 2.7 eV on Mo)", "program": "dft", "known_error": "On oxides and halides with a U in our tests, it told rightly whether a magnet has a net moment or is an antiferromagnet in 158 of 184, missed measured ordered moments by 0.3 μB on average, and gave an order to 10 of 11 that really have none. Its competing phases and elements may have used any of our builds. Put on one zero, their energies agreed within 0.13 meV per atom in nine of ten, but about one magnetic run in fifty ended in another state."}, "notes": ["The moments are spins alone, and a site's is that within a sphere whose radius is about 0.4 of its atom's shortest bond. That holds only a third to three quarters of a 4d or 5d ion's spin.", "A label such as Mo2 counts that element's sites, in the structure's order.", "The gap in r²SCAN+U may be too narrow, but a U on Mo or W can also open a gap in a crystal that is really a metal.", "A U can give moments to a compound with one d electron that really has none, as it does the metal SrVO₃, and VO₂, whose ions really pair."], "caution": "Some of these results are doubtful; see the notes after them.", "values": {"magnetic_order": "ferromagnetic", "kind_of_order_is_decided_in_this_method": false, "net_moment_μB_per_formula_unit": 1.0, "magnetisation_T": 0.041, "site_moments_μB": {"Mo2": 0.42, "O13": -0.11}, "list_of_orders": [{"order": "spins opposed in half of the Mo2–Mo2 pairs at 5.57 Å, none at 5.63 Å and none at 8.91 Å", "energy_meV_per_magnetic_atom": -0.2}, {"order": "spins opposed in half of the Mo2–Mo2 pairs at 5.57 Å, none at 5.63 Å and all at 8.91 Å", "energy_meV_per_magnetic_atom": -0.2}, {"order": "spins opposed in half of the Mo2–Mo2 pairs at 5.57 Å, all at 5.63 Å and all at 8.91 Å", "energy_meV_per_magnetic_atom": -0.1}, {"order": "spins opposed in half of the Mo2–Mo2 pairs at 5.57 Å, all at 5.63 Å and none at 8.91 Å", "energy_meV_per_magnetic_atom": -0.1}, {"order": "spins opposed in all of the Mo2–Mo2 pairs at 5.57 Å, none at 5.63 Å and none at 8.91 Å", "energy_meV_per_magnetic_atom": 0.0}, {"order": "parallel spins", "energy_meV_per_magnetic_atom": 0}]}, "structure": {"cell": {"a": 9.765, "b": 18.918, "c": 6.349, "beta": 106.01}, "sites": [["Mo", "4e", 0.0674, 0.158, 0.3748], ["Mo", "4e", 0.384, 0.629, 0.8106], ["P", "4e", 0.0351, 0.6765, 0.6658], ["P", "4e", 0.2908, 0.5903, 0.267], ["P", "4e", 0.3096, 0.0349, 0.5112], ["O", "4e", 0.0512, 0.1559, 0.6747], ["O", "4e", 0.0584, 0.158, 0.0661], ["O", "4e", 0.0622, 0.7434, 0.1788], ["O", "4e", 0.1337, 0.6081, 0.217], ["O", "4e", 0.1565, 0.0677, 0.418], ["O", "4e", 0.1705, 0.6348, 0.7134], ["O", "4e", 0.2128, 0.208, 0.443], ["O", "4e", 0.2971, 0.5066, 0.2225], ["O", "4e", 0.3413, 0.5142, 0.8477], ["O", "4e", 0.3685, 0.6273, 0.1227], ["O", "4e", 0.3746, 0.5986, 0.5041], ["O", "4e", 0.4099, 0.0955, 0.5892], ["O", "4e", 0.4207, 0.7141, 0.8024]], "relaxed_in": "r²SCAN+U (U = 2.7 eV on Mo)", "starting_structure": "a calculated one from the Materials Project"}, "ground_state": {"method": "r²SCAN+U", "program": "dft", "energy_above_hull_meV_per_atom": 1}, "notes_on_the_results": {"notes": ["By their coarse meshes of k-points, the list's energies can be several meV off.", "The lowest orders that were compared lie within 1 meV per magnetic atom of each other, so in this method the crystal would order only below about 10 K, if at all, unless other pairs of spins couple more strongly.", "The crystal's relaxation began in space group P2_1 with 72 atoms in the primitive cell, and ended within 0.03 Å of the higher symmetry of space group P2_1/c.", "The magnetic order is undecided, since the lowest states are too close to rank with confidence. One of them has opposed spins and no net moment, and the values are for another.", "No state is clearly lower than this one, of those found from 14 collinear starts. The list's distances and energies, per magnetic atom, are from rougher runs with fewer k-points, on the structure relaxed from parallel spins. With the two compared states relaxed and with the full k-points, the best other state lies 0.2 meV per magnetic atom lower. That is so slight that parallel spins are shown by convention. In the rougher runs, an opposed order at −0.2 meV per magnetic atom has a gap in r²SCAN+U that is 0.14 eV wider than parallel spins'. The list leaves out further states, from 0.0 up. The atoms that count as magnetic here are half of the Mo.", "The electrons with a U may settle in several states, and this is the lowest that a search found in this cell."]}}